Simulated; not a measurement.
{"formula": "Ag2GaAlO4", "space_group": "P-3m1", "property": "point defect", "of": {"defect": "Ga on Al's site"}, "method": {"name": "HSE06 supercell at one k-point, with the atoms held where r²SCAN left them after a search in PBEsol, and corrected for its size", "program": "VASP 6.6.1, with our DFT code for the band gap and the permittivities, and pydefect 0.10.1 for the correction", "known_error": "This sort of defect wasn't checked systematically, but donors' levels deeper than 0.1 eV were 0.3 eV from measured ones on average, and anion vacancies' 0.5 eV."}, "notes": ["Charges from +2 to −2 were calculated, in a supercell of 96 atoms whose images lie 10.2 Å apart. There, at one mean-value k-point, away from Γ, VASP relaxed 14 defect structures with PBEsol, and then, with r²SCAN, the best at each charge that the defect held. A relaxation stops, often at its first step in the second functional, once it is predicted to gain under 4 meV more in the first or 8 meV in the second, and that gain is counted. One that runs out of steps may have up to 50 meV left. The size correction (after Kumagai and Oba) uses a static permittivity of 8.2 to 11.4 by axis.", "VASP then ran HSE06 on one of the defect's structures and on the perfect cell, with the atoms held. Those are the states that were stable in r²SCAN or might become so, and the hybrid hasn't tested any other charge. The valence-band top is the perfect cell's highest level, moved by r²SCAN's step from its k-point to the true top, and the gap of 2.4 eV is HSE06's by our DFT code.", "An electron that might trap itself beside it wasn't sought. Only the nearest neighbours are listed, so longer bonds may be left out.", "The remaining notes are on the crystal's structure and ground state.", "r²SCAN puts Cu's and Ag's filled d levels too high, so such a compound's gap is typically 0.8 to 1.5 eV too narrow, and can close."], "caution": "Some of these results are doubtful; see the notes after them.", "structure": {"cell": {"a": 2.931, "c": 12.349}, "sites": [["Ag", "2d", "1/3", "2/3", 0.253], ["Ga", "1a", 0, 0, 0], ["Al", "1b", 0, 0, 0.5], ["O", "2d", "1/3", "2/3", 0.0827], ["O", "2d", "1/3", "2/3", 0.4238]], "relaxed_in": "r²SCAN", "starting_structure": "a calculated one from the Open Quantum Materials Database"}, "values": {"host_band_gap_eV": 2.42, "stable_charges": [0], "transition_levels": []}, "ground_state": {"method": "r²SCAN", "program": "our DFT code", "energy_above_hull_meV_per_atom": 8, "magnetic_order": "none"}, "notes_on_the_results": {"notes": ["The defect is neutral at every Fermi level, with no level found in the gap. No positive state was found to be stable in the gap. No negative state was found to be stable in the gap.", "Counting from the valence-band top, the study from r²SCAN's energies, in the same gap, has no level in the gap.", "At a charge of 0, it has 6 O at 2.01 Å, where Al had 6 O at 1.94 Å.", "HSE06 often makes so wide a gap too narrow, by a few tenths of an eV or, in the widest, by over 2 eV, so levels may lie further from one edge or both than is given, and one just inside the true gap may be missed."]}, "run_times": {"this_property": ["Our DFT code, r²SCAN single point (8 atoms, 128 k-points): 5 s on 4 vCPUs (AMD EPYC).", "Our DFT code, HSE06 single point with band energies (8 atoms, 225 k-points, bands at 3 k-points): 62 s on 16 vCPUs (AMD EPYC).", "Our DFT code, r²SCAN single point with band energies (8 atoms, 225 k-points, bands at 4 k-points): 7 s on 4 vCPUs (AMD EPYC).", "Our DFT code, r²SCAN DFPT Γ-point phonons, permittivity and Born charges with their ground state (8 atoms, 225 k-points, further k-points of its own for the field's response): 18 s on 16 vCPUs (AMD EPYC).", "pydefect, finite-size charge corrections, 11 runs: 2 to 4 s each on 4 vCPUs, summing to 31 s.", "Its runs, timed or not, include those on the perfect crystal, and the semilocal search for the defect's structures."]}}